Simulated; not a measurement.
{"material": "amorphous Sr₄₉Si₄₃La₈ oxide", "family": "silicate, aluminate and oxynitride glasses", "design": {"Al": 0, "Mg": 0, "Sr": 49, "La": 8, "Y": 0, "Sc": 0, "Ta": 0, "Ti": 0, "nitrogen": 0}, "nominal_atomic_percent": {"Sr": 19.84, "Si": 17.41, "La": 3.24, "O": 59.51}, "method": "A learned potential (a NEP fitted to r²SCAN) cooled 16 melts of about 399 atoms from 3630 K at 7 K/ps in LAMMPS. Anions were kept from pairing in the melts, and any percentage of N in the name is of the anions. The densities and neighbours are the potential's, at 300 K, over the 16 that stayed amorphous. The mean coordination counts the anions around a cation, which lie within 3.2 Å of La, 2.1 Å of Si and 3.3 Å of Sr. The neighbours are counted in the same way. The rest are means over small cells, which the potential quenched faster. r²SCAN in the DFT code relaxed the atoms without spin, in a cell whose volume the potential had set, and HSE06 was run on the result. A gap lies between a cell's highest filled and lowest empty levels at Γ, so tail and defect states count. The formation energy is from the elements' crystals and O₂ and N₂ molecules, with no correction. The quench is many orders of magnitude faster than any real melt's, and the glass has no hydrogen or pores, so a deposited film may be denser or lighter. This composition may crystallise or unmix when it is really melted.", "check_against_measurements": {"summary": "This method's density was compared with 56 measurements on bulk silicate, aluminate and oxynitride glasses, of which 23 were new after the potential's last refit. It was 4% low on average and 11% low at worst, in the only glass with Ta, and a change between two glasses was off by 3.7% (root mean square). Only one glass had Ti, and every one with nitrogen also had Mg, Sr, Sc, Y or La. The number density is the same quantity over the known mean mass, so it has the same errors. No deposited film was compared, and nor was any gap, formation energy or coordination number.", "properties": {"density": {"bar": "met", "least_change_taken_as_resolved": "8%"}, "number density": {"bar": "met", "least_change_taken_as_resolved": "8%"}}}, "density_g_per_cm3": {"mean": 3.905, "standard_error": 0.009}, "atoms_per_nm3": {"mean": 64.82, "standard_error": 0.094}, "mean_coordination": {"mean": 5.673, "standard_error": 0.009}, "formation_energy_ev_per_atom": {"mean": -3.21, "standard_error": 0.006}, "r2scan_gap_ev": {"mean": 4.146, "standard_error": 0.103}, "hse06_gap_ev": {"mean": 5.174, "standard_error": 0.105}, "each_glass_density_g_per_cm3": [3.891, 3.865, 3.924, 3.857, 3.922, 3.918, 3.934, 3.908, 3.866, 3.877, 3.918, 3.902, 3.956, 3.963, 3.928, 3.849], "neighbours": {"La": {"O": {"number": 7.029, "distance_angstrom": 2.557}}, "Si": {"O": {"number": 4.0, "distance_angstrom": 1.641}}, "Sr": {"O": {"number": 6.922, "distance_angstrom": 2.659}}}, "small_cells": {"asked": 6, "relaxed": 6, "with_hse06": 6, "whose_relaxation_ended_early": 0, "with_crystalline_order": 0}, "run_times": ["a learned potential's quench at 7 K/ps in LAMMPS, 4 melts to a run, 4 runs (398 to 400 atoms): 2,360 to 2,585 s each on 4 vCPUs (AMD EPYC, Intel Xeon).", "a learned potential's quench of 6 small cells in LAMMPS (79 atoms): 148 s on 4 vCPUs (AMD EPYC).", "r²SCAN relaxation, 6 runs (79 atoms): 24 to 88 s each on 16 vCPUs (AMD EPYC, Intel Xeon).", "r²SCAN single point, 6 runs (79 atoms): 7 to 20 s each on 16 vCPUs (AMD EPYC, Intel Xeon).", "HSE06 single point, 6 runs (79 atoms): 15 to 35 s each on 16 vCPUs (AMD EPYC, Intel Xeon)."]}